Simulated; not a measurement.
{"formula": "Li2ScPuO6", "space_group": "R3", "property": "band gap", "method": {"name": "HSE06, without phonons or spin–orbit coupling", "program": "dft", "known_error": "We have no test on such magnets, and in our tests on four magnetic dioxides of actinides HSE06 missed the measured gap by 0.3 eV on average."}, "notes": ["Whether the gap is direct is judged in the zone of the magnetic cell, which is twice as large as the crystal's primitive cell and folds its bands.", "Spin–orbit coupling, which is left out, splits a partly filled f shell, and may change this gap markedly.", "The remaining notes are on the crystal's structure and ground state.", "A partly filled 5f shell has several states in r²SCAN, and a calculation can end in one that is up to 0.1 eV per atom above the lowest, with another gap and another ranking of the magnetic orders.", "r²SCAN puts the filled 5f levels of plutonium too high and the empty ones too low, so the real gap may be much wider than r²SCAN's, as it was by 1.5 to 2 eV in our tests of three dioxides.", "r²SCAN can choose the wrong magnetic order, or give one to a crystal that really has none."], "caution": "The crystal's structure or ground state is in some doubt; see the notes after the results.", "structure": {"cell": {"a": 5.241, "c": 14.164}, "sites": [["Li", "3a", 0, 0, 0], ["Li", "3a", 0, 0, 0.4875], ["Sc", "3a", 0, 0, 0.2102], ["Pu", "3a", 0, 0, 0.706], ["O", "9b", 0.0334, 0.3359, 0.7824], ["O", "9b", 0.0383, 0.6833, 0.2875]], "relaxed_in": "r²SCAN", "starting_structure": "a calculated one from the Alexandria database"}, "values": {"band_gap_eV": 3.07, "gap_type": "indirect, but nearly direct", "least_direct_gap_eV": 3.1, "band_gap_with_spin_orbit_eV": null}, "ground_state": {"method": "r²SCAN", "program": "dft", "energy_above_hull_meV_per_atom": 42, "band_gap_eV": 1.93, "band_gap_with_spin_orbit_eV": 1.55, "magnetic_order": "antiferromagnetic", "kind_of_order_is_decided_in_this_method": false}, "notes_on_the_results": {"notes": ["HSE06 with spin–orbit coupling isn't set up here for magnets. The change that the coupling makes in r²SCAN would leave a gap of 2.69 eV, but what it does to this partly filled shell there needn't hold in HSE06.", "The remaining notes are on the crystal's structure and ground state.", "The ground state's moments on plutonium are the spins alone, without the orbital moments that spin–orbit coupling brings. The real moments on plutonium, and their order, may be quite different, or they may vanish.", "The magnetic order is undecided, since the lowest states are too close to rank with confidence.", "The gap depends on the order: in r²SCAN and on the same k-points, another state, with a net moment of 1.0 μB per formula unit, has a gap that is 0.07 eV narrower."]}, "run_times": {"this_property": ["HSE06 single point with band energies, 2 runs (20 atoms, 32 k-points, bands at 2 k-points, spin-polarised): 1.9 to 4.4 min each on 16 vCPUs (Intel Xeon).", "PBEsol+U single point, 2 runs (20 atoms, 16 k-points, spin-polarised): 12 s each on 4 vCPUs (Intel Xeon).", "PBEsol+U search for the lowest filling of the orbitals (20 atoms, 16 k-points, spin-polarised, light settings): 30 s on 4 vCPUs (Intel Xeon).", "Together these used 1.7 vCPU-hours."]}}